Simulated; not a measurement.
{"formula": "Ba2YTaO6", "space_group": "I4/m", "property": "lattice thermal conductivity", "of": {"temperature_K": 300}, "method": {"name": "the phonons' Boltzmann equation with three-phonon, four-phonon and isotope scattering, and wave-like tunnelling between branches, on forces from r²SCAN", "program": "The DFT code, phono3py 4.13 and FourPhonon 1.3, with our own scripts for the force constants", "known_error": "In our test of r²SCAN near 300 K on 7 crystals with such strongly damped phonons, it was typically a factor of 1.4 from the measured value, and mostly too low."}, "notes": ["The crystal is taken as perfectly ordered, and any mixing of its elements on one kind of site, as in a solid solution, would usually lower the conductivity, and greatly if their masses differ widely.", "The conductivity is a mean over directions, for the perfect lattice as it is at 0 K, whether or not that survives to this temperature.", "The force constants were fitted to the forces in 128 randomly displaced supercells, with Born charges found by perturbation theory with r²SCAN.", "The strongest bonds set the cubic forces' share, which says little of a loosely held atom.", "The carriers' medians are weighted by the heat that each mode carries, and that of the free path needn't be the product of the other two. These medians follow whichever modes still carry the heat, so more scattering can raise them.", "Branches are counted from the lowest at each wavevector.", "The phonons' mesh has 810 wavevectors, and a listed mode's share of the heat is that of all its equivalent wavevectors together. The modes nearest Γ also stand for the longer waves that the mesh misses, so their shares, and those of the lowest frequencies, depend on the mesh. The four-phonon rates are sampled at random, so the lifetime and share of a mode that is scattered mostly that way can be far off.", "Tunnelling between branches is in the conductivity, and is left out of the shares of the heat and of the medians.", "The grains' walls are taken to scatter every phonon. The values by axis within one grain have the bulk crystal's tunnelling.", "An element's sites are numbered in the order in which the structure lists them.", "Wavevectors q are in the reciprocal axes of the conventional cell.", "The values leave out spin–orbit coupling.", "The remaining notes are on the crystal's structure and ground state.", "In a wide-gap oxide of Ti, V, Nb, Ta, Mo or W, the gap in r²SCAN is typically 0 to 15% below the measured edge of absorption, by our tests."], "caution": "Some of these results are doubtful; see the notes after them.", "structure": {"cell": {"a": 5.965, "c": 8.48}, "sites": [["Ba", "4d", 0, 0.5, 0.25], ["Y", "2a", 0, 0, 0], ["Ta", "2b", 0, 0, 0.5], ["O", "4e", 0, 0, 0.2645], ["O", "8h", 0.2394, 0.29, 0]], "relaxed_in": "r²SCAN", "starting_structure": "a calculated one from the Materials Project"}, "values": {"conductivity_W_per_m_K": 2.1, "conductivity_by_axis_W_per_m_K": {"a": 2.0, "b": 2.0, "c": 2.1}, "isotopically_pure_conductivity_W_per_m_K": 2.1, "conductivity_in_100_nm_grains_W_per_m_K": 2.0, "conductivity_by_axis_within_one_100_nm_grain_W_per_m_K": {"a": 1.9, "b": 1.9, "c": 2.1}, "frequency_below_which_heat_is_carried_in_100_nm_grains_cm-1": {"50%": 125, "90%": 330}, "percent_of_heat_by_the_lowest_three_branches_in_100_nm_grains": 26, "lattice_thermal_diffusivity_mm2_per_s": 0.9, "isochoric_heat_capacity_MJ_per_m3_K": 2.29, "heat_carriers": {"median_free_path_nm": 1.8, "median_speed_km_per_s": 2.2, "median_lifetime_ps": 0.86, "percent_of_heat_capacity_that_carries_half_the_heat": 12}, "frequency_below_which_heat_is_carried_cm-1": {"50%": 123, "90%": 322}, "percent_of_heat_by_frequency_cm-1": {"0 to 50": 14, "50 to 100": 24, "100 to 150": 27, "150 to 200": 7, "200 to 250": 9, "250 to 300": 7, "300 to 350": 5, "350 to 400": 3, "over 400": 4}, "percent_of_heat_by_branch": {"1": 11, "2": 14, "3": 2, "4": 5, "5": 3, "6": 2, "7 to 30": 62}, "modes_that_carry_the_most_heat": [{"branch": 2, "at": "q = (1/9, 0, 0)", "equivalent_wavevectors": 4, "frequency_cm-1": 23, "speed_km_per_s": 3.6, "lifetime_ps": 11, "percent_of_heat": 2.0}, {"branch": 4, "at": "q = (1/9, 0, 0)", "equivalent_wavevectors": 4, "frequency_cm-1": 36, "speed_km_per_s": 5.7, "lifetime_ps": 3.1, "percent_of_heat": 1.4}, {"branch": 1, "at": "q = (1/9, 0, 1/5)", "equivalent_wavevectors": 8, "frequency_cm-1": 32, "speed_km_per_s": 3.1, "lifetime_ps": 4.7, "percent_of_heat": 1.3}, {"branch": 2, "at": "q = (1/9, 1/9, 0)", "equivalent_wavevectors": 4, "frequency_cm-1": 28, "speed_km_per_s": 3.0, "lifetime_ps": 9.6, "percent_of_heat": 1.1}, {"branch": 4, "at": "q = (1/9, 1/9, 0)", "equivalent_wavevectors": 4, "frequency_cm-1": 53, "speed_km_per_s": 5.5, "lifetime_ps": 2.3, "percent_of_heat": 0.9}, {"branch": 1, "at": "q = (1/9, 1/9, 1/5)", "equivalent_wavevectors": 8, "frequency_cm-1": 36, "speed_km_per_s": 2.8, "lifetime_ps": 3.3, "percent_of_heat": 0.7}, {"branch": 1, "at": "q = (0, 0, 1/5)", "equivalent_wavevectors": 2, "frequency_cm-1": 23, "speed_km_per_s": 3.0, "lifetime_ps": 6.9, "percent_of_heat": 0.6}, {"branch": 2, "at": "q = (0, 0, 1/5)", "equivalent_wavevectors": 2, "frequency_cm-1": 23, "speed_km_per_s": 3.0, "lifetime_ps": 6.9, "percent_of_heat": 0.6}], "heat_capacity_weighted_anharmonic_linewidth_percent_of_frequency": 4.6, "cubic_forces_at_classical_thermal_displacements_percent_of_harmonic": 13, "four_phonon_percent_of_heat_carrying_phonons_scattering": 22, "tunnelling_percent_of_conductivity": 21}, "ground_state": {"method": "r²SCAN", "program": "dft", "energy_above_hull_meV_per_atom": 0, "magnetic_order": "none"}, "notes_on_the_results": {"notes": ["The conductivity would be 30% higher without four-phonon scattering, and 4% lower in the relaxation-time approximation.", "Our own correction for the longest sound waves, which phono3py's mesh samples poorly, gives 3% of the conductivity.", "Tunnelling isn't calculated again for the mean values without four-phonon scattering, with one isotope of each element and in grains, but is held at 0.44 W/(m K).", "By the fitted force constants, the lowest optical mode at Γ is 17 cm⁻¹, with 98% of its kinetic energy on O (52% on O1 and 47% on O2); and the lowest mode of the waves that double the cell, at q = (1/2, 1/2, 0), is 61 cm⁻¹, with 61% of its kinetic energy on O (31% on O1 and 30% on O2) and 39% on Ba. Under 40 cm⁻¹ the fit can be off by tens of cm⁻¹, and can hide a weak instability.", "At 300 K its phonons are strongly damped. Heat then also shifts their frequencies, which is left out, and can change the value by a third or more.", "A separate calculation of its harmonic spectrum, by frozen waves, found no imaginary mode at its own wavevectors."]}, "run_times": {"this_property": ["Drawing of randomly displaced supercells: 2 s on 4 vCPUs (AMD EPYC).", "r²SCAN single point, 116 runs: from 7 s (30 atoms, 4 k-points) to 25 s (40 atoms, 2×2×2 k-mesh) on 4 vCPUs (AMD EPYC), summing to 31 min.", "r²SCAN single point, 16 runs (50 atoms): from 7 s to 12 s (both of those: 2×2×2 k-mesh) on 16 vCPUs (AMD EPYC), summing to 2.8 min.", "r²SCAN DFPT permittivity and Born charges with their ground state (10 atoms, 4×4×4 k-mesh, further k-points of its own for the field's response): 5 s on 16 vCPUs (AMD EPYC).", "phono3py and FourPhonon, phonon Boltzmann transport with three-phonon scattering and randomly sampled four-phonon processes, after a fit of force constants to given forces (10 atoms, 810 three-phonon q-points): 3.0 min on 16 vCPUs (AMD EPYC).", "Together these used 3.6 vCPU-hours."]}}